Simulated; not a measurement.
{"material": "amorphous BeO on monolayer MoS₂", "family": "amorphous insulators on monolayer channels", "design": {"channel": "MoS2", "host": "Be", "guest": null, "share": 0.3, "nitrogen": 0}, "what": "one periodic stack of amorphous BeO and monolayer MoS₂, with two interfaces", "formula": "Be84Mo12H8O88S24", "method": "A stack is periodic, with one perfect trigonal prismatic sheet of 12 formula units between the two faces of a film of the insulator. The film was melted and quenched alone by the learned potential PET-MAD, with every mass set to 25 u, and four hydrogens on each face, which extra anions balance (two H₂O in an oxide). Restraints kept it within 21 Å, the anions apart, and each hydrogen on an anion near its face. That potential, with D3's dispersion, laid the sheet on the film and set the stack's height. Then r²SCAN+rVV10 relaxed its atoms for up to about eight steps at Γ, and r²SCAN at one other k-point lined up the sheet and the film's middle by the potentials at their atoms. The insulator's edges are medians over 6 cells of the glass alone, which PET-MAD quenched and r²SCAN relaxed. They are from PBE0 with 1/ε∞ of exact exchange, in one snapshot of PET-MAD's zero-point and 300 K vibrations. The sheet is cut from the 2H crystal, as r²SCAN+rVV10 relaxes that. Its edges are the free sheet's in HSE06, each moved as spin–orbit coupling moves r²SCAN's. The code is our DFT code, but for the crystal, the spin–orbit shifts and the glass's ε∞, which are VASP's.", "check_against_measurements": {"summary": "This method failed its check, against 20 barriers for holes by photoemission on MoS₂ and WS₂ of one or more layers. A change of insulator was 1.31 eV off (root mean square), where 0.5 was allowed and predicting no change gives 1.28. The values were 1.0 eV off, and the worst, one each of TiO₂ and ZnO, 2.5 eV. Three changes of channel on silica were 0.95 eV off, against 0.57. Six conduction edges by internal photoemission were from 0.4 eV too low to 1.4 eV too high. These figures are from before hydrogen was tethered to the anions in the melt. The channel's gap, which the barrier for electrons subtracts, is unchecked, as are the density, the permittivity and the bonds.", "properties": {}}, "caveats": ["The barriers rest on the dipoles of the film's faces, which the potential and the assumed amount of hydrogen set, and the standard errors leave that out. The potential feels no long-range field, and nothing keeps a film unpolarised. So a stack's barriers are for the film's middle, between faces whose own can differ by 2 eV. An insulator that is grown on a sheet may meet it quite differently, and its screening of the sheet's gap isn't included.", "A stack has a gap if r²SCAN gives it over 0.3 eV at its one k-point. The others are averaged in, and the mean is unsound if they are the majority.", "By our own rule, a cell is partly crystallised if its cations' strongest Bragg peak is over half a perfect crystal's. Glassy ones have 0.15 to 0.4 of it, and some lie between.", "The hybrid's gaps of these glasses can miss those of real films by about 2 eV either way. Silica's is 9.9 eV against a measured 8.9 (Afanas'ev and Stesmans, 2000).", "The quick quench leaves defects in some films, such as molecules of water, or silicon with under four anions."], "this_stack": {"electron_barrier_ev": 4.364, "hole_barrier_ev": 1.883, "r2scan_gap_at_one_k_point_ev": 1.729}, "mean_of_all_stacks": {"electron_barrier_ev": 4.102, "hole_barrier_ev": 2.145, "percent_with_a_gap": 100.0}, "partly_crystallised": false, "strongest_bragg_peak_of_the_cations": 0.161, "closest_pair_across_without_hydrogen": {"atoms": "S–O", "angstrom": 2.83}, "hydrogens_on_no_anion": 0, "oxygens_with_two_or_more_hydrogens": 0, "quench_ps": 15.0, "structure_from_learned_potential": {"lattice_angstrom": [[11.0, 0.0, 0.0], [-5.5, 9.526, 0.0], [0.0, 0.0, 24.751]], "sites_fractional": [["Mo", 0.1834, 0.6739, 0.0542], ["S", 0.8527, 0.3435, 0.9906], ["S", 0.85, 0.3397, 0.1163], ["Mo", 0.3495, 0.0072, 0.0536], ["S", 0.0171, 0.6744, 0.9917], ["S", 0.0173, 0.674, 0.1177], ["Mo", 0.1837, 0.1739, 0.0538], ["S", 0.8532, 0.8409, 0.9926], ["S", 0.8507, 0.8427, 0.1169], ["Mo", 0.3501, 0.5073, 0.054], ["S", 0.0189, 0.1758, 0.9906], ["S", 0.0173, 0.1745, 0.1164], ["Mo", 0.5166, 0.8406, 0.0526], ["S", 0.184, 0.5081, 0.9913], ["S", 0.1841, 0.5076, 0.1169], ["Mo", 0.5168, 0.3408, 0.0539], ["S", 0.1828, 0.0066, 0.9912], ["S", 0.1849, 0.0084, 0.117], ["Mo", 0.6837, 0.674, 0.0544], ["S", 0.3506, 0.3411, 0.9911], ["S", 0.3505, 0.3411, 0.1167], ["Mo", 0.8528, 0.0091, 0.0528], ["S", 0.5166, 0.6728, 0.9908], ["S", 0.5166, 0.6758, 0.1167], ["Mo", 0.6843, 0.1751, 0.0521], ["S", 0.3483, 0.8403, 0.9906], ["S", 0.3517, 0.8419, 0.1164], ["Mo", 0.8509, 0.5079, 0.0543], ["S", 0.5153, 0.1744, 0.9903], ["S", 0.5177, 0.1737, 0.1159], ["Mo", 0.0184, 0.841, 0.0548], ["S", 0.6843, 0.5076, 0.9915], ["S", 0.6833, 0.507, 0.1171], ["Mo", 0.018, 0.3412, 0.0538], ["S", 0.6845, 0.0074, 0.9894], ["S", 0.6854, 0.0086, 0.1131], ["O", 0.9257, 0.6705, 0.7617], ["O", 0.2036, 0.5196, 0.7019], ["Be", 0.7921, 0.808, 0.4271], ["O", 0.2352, 0.6546, 0.4396], ["Be", 0.2199, 0.5798, 0.492], ["O", 0.8816, 0.5825, 0.319], ["Be", 0.6294, 0.0326, 0.3703], ["Be", 0.5941, 0.0271, 0.7347], ["O", 0.6705, 0.8969, 0.5842], ["Be", 0.0264, 0.6529, 0.2894], ["Be", 0.027, 0.1233, 0.6674], ["O", 0.976, 0.2471, 0.5767], ["O", 0.475, 0.6633, 0.7145], ["O", 0.408, 0.0662, 0.6623], ["O", 0.3318, 0.663, 0.5346], ["O", 0.8267, 0.7892, 0.5673], ["O", 0.278, 0.0509, 0.3369], ["O", 0.0637, 0.6478, 0.6746], ["O", 0.1328, 0.0778, 0.6709], ["Be", 0.6814, 0.7832, 0.2983], ["O", 0.8449, 0.398, 0.7822], ["Be", 0.9011, 0.0731, 0.4501], ["Be", 0.1231, 0.3548, 0.7357], ["O", 0.7164, 0.5512, 0.6207], ["Be", 0.7266, 0.9336, 0.6571], ["Be", 0.5556, 0.9292, 0.2776], ["Be", 0.9445, 0.5484, 0.7874], ["Be", 0.387, 0.8099, 0.5112], ["Be", 0.2007, 0.0692, 0.7252], ["O", 0.8035, 0.2659, 0.6385], ["O", 0.3906, 0.1244, 0.5592], ["O", 0.9026, 0.3224, 0.346], ["Be", 0.3777, 0.0474, 0.5039], ["Be", 0.6331, 0.4504, 0.6735], ["Be", 0.4517, 0.2754, 0.5777], ["O", 0.9957, 0.8921, 0.3316], ["Be", 0.0152, 0.7487, 0.8154], ["O", 0.0612, 0.1676, 0.3384], ["O", 0.4688, 0.2072, 0.2702], ["O", 0.7405, 0.7846, 0.878], ["O", 0.8994, 0.0296, 0.8325], ["Be", 0.6223, 0.747, 0.6041], ["Be", 0.467, 0.7518, 0.3512], ["O", 0.5014, 0.4007, 0.541], ["Be", 0.8133, 0.522, 0.5828], ["Be", 0.5228, 0.6043, 0.4268], ["O", 0.3084, 0.889, 0.5187], ["Be", 0.5818, 0.8466, 0.445], ["Be", 0.8988, 0.4383, 0.3098], ["O", 0.1113, 0.4288, 0.5015], ["O", 0.7649, 0.3908, 0.5502], ["O", 0.614, 0.34, 0.4595], ["Be", 0.1077, 0.3714, 0.5566], ["O", 0.9467, 0.223, 0.4299], ["O", 0.3516, 0.3225, 0.3421], ["O", 0.1631, 0.847, 0.401], ["Be", 0.3871, 0.6738, 0.8416], ["O", 0.032, 0.5216, 0.2701], ["O", 0.1882, 0.4177, 0.3841], ["O", 0.1562, 0.085, 0.4094], ["O", 0.6362, 0.9759, 0.2198], ["O", 0.543, 0.7839, 0.2955], ["O", 0.2825, 0.3968, 0.7587], ["O", 0.0583, 0.6392, 0.829], ["O", 0.398, 0.0898, 0.4441], ["Be", 0.1999, 0.6562, 0.6872], ["Be", 0.1543, 0.0031, 0.8215], ["Be", 0.1693, 0.859, 0.5412], ["Be", 0.861, 0.1456, 0.5403], ["Be", 0.1927, 0.6405, 0.8411], ["O", 0.8737, 0.0586, 0.6541], ["O", 0.4509, 0.9984, 0.7608], ["Be", 0.1026, 0.9303, 0.6555], ["O", 0.0535, 0.8431, 0.5025], ["Be", 0.0144, 0.1425, 0.797], ["Be", 0.7998, 0.9047, 0.5496], ["O", 0.7069, 0.7747, 0.6591], ["O", 0.0689, 0.2806, 0.6769], ["Be", 0.7783, 0.6597, 0.7542], ["O", 0.1747, 0.8911, 0.6051], ["O", 0.7668, 0.3211, 0.2645], ["Be", 0.3584, 0.9186, 0.813], ["Be", 0.1432, 0.8976, 0.3352], ["O", 0.2422, 0.5332, 0.844], ["Be", 0.4217, 0.125, 0.7848], ["O", 0.3623, 0.1924, 0.7401], ["Be", 0.8787, 0.745, 0.3566], ["Be", 0.2355, 0.7566, 0.3994], ["O", 0.9071, 0.1797, 0.2556], ["Be", 0.3335, 0.0224, 0.6078], ["O", 0.4865, 0.6209, 0.8295], ["Be", 0.7761, 0.0229, 0.2549], ["Be", 0.8215, 0.2762, 0.4045], ["Be", 0.7549, 0.3816, 0.4865], ["Be", 0.8687, 0.2748, 0.7705], ["O", 0.7228, 0.175, 0.7427], ["O", 0.9558, 0.7887, 0.6605], ["Be", 0.8189, 0.208, 0.2997], ["O", 0.6524, 0.558, 0.7204], ["O", 0.074, 0.0679, 0.2474], ["Be", 0.045, 0.2859, 0.3744], ["Be", 0.992, 0.3634, 0.4619], ["O", 0.6603, 0.1653, 0.4023], ["Be", 0.458, 0.2224, 0.6837], ["O", 0.8857, 0.7391, 0.4191], ["O", 0.1464, 0.7977, 0.2901], ["Be", 0.6138, 0.6693, 0.7039], ["Be", 0.5131, 0.3919, 0.4788], ["Be", 0.2631, 0.0289, 0.4069], ["Be", 0.5501, 0.4897, 0.5934], ["Be", 0.7577, 0.2664, 0.5788], ["Be", 0.6843, 0.3051, 0.7647], ["Be", 0.8105, 0.7285, 0.63], ["Be", 0.7185, 0.2474, 0.6864], ["O", 0.2995, 0.0177, 0.8262], ["O", 0.2288, 0.4497, 0.5965], ["O", 0.4203, 0.9432, 0.2851], ["O", 0.6117, 0.4423, 0.288], ["O", 0.3569, 0.3351, 0.8381], ["O", 0.8698, 0.9625, 0.4082], ["Be", 0.8671, 0.8679, 0.8343], ["O", 0.334, 0.7944, 0.6901], ["Be", 0.2686, 0.5795, 0.3886], ["Be", 0.9132, 0.2129, 0.6362], ["O", 0.4473, 0.4487, 0.4393], ["O", 0.7282, 0.6947, 0.3332], ["Be", 0.0124, 0.0232, 0.3769], ["O", 0.8631, 0.0259, 0.5096], ["Be", 0.3358, 0.9364, 0.7042], ["O", 0.9596, 0.649, 0.5723], ["Be", 0.3385, 0.4695, 0.8243], ["O", 0.5028, 0.6034, 0.5957], ["Be", 0.4577, 0.329, 0.3027], ["O", 0.6942, 0.0587, 0.3128], ["Be", 0.4703, 0.7952, 0.698], ["O", 0.8732, 0.3925, 0.4506], ["O", 0.0018, 0.2673, 0.7773], ["O", 0.8061, 0.8991, 0.265], ["Be", 0.934, 0.758, 0.5414], ["Be", 0.0287, 0.7487, 0.7093], ["Be", 0.2898, 0.8089, 0.3011], ["Be", 0.3414, 0.5341, 0.7266], ["O", 0.5667, 0.2486, 0.8094], ["O", 0.3414, 0.7846, 0.8373], ["O", 0.4284, 0.6096, 0.3815], ["O", 0.6356, 0.3187, 0.7034], ["Be", 0.3467, 0.429, 0.3854], ["Be", 0.6327, 0.9783, 0.5415], ["Be", 0.5551, 0.1962, 0.432], ["O", 0.7178, 0.1371, 0.5443], ["O", 0.2896, 0.714, 0.3466], ["O", 0.0157, 0.8741, 0.838], ["O", 0.6427, 0.7441, 0.4497], ["Be", 0.3623, 0.5752, 0.5732], ["Be", 0.6427, 0.7064, 0.83], ["O", 0.174, 0.9074, 0.7188], ["O", 0.7584, 0.7654, 0.7863], ["Be", 0.9532, 0.9336, 0.278], ["Be", 0.2962, 0.265, 0.7787], ["Be", 0.1723, 0.4197, 0.6516], ["Be", 0.0354, 0.8103, 0.4417], ["O", 0.1395, 0.116, 0.7843], ["O", 0.5435, 0.8831, 0.391], ["Be", 0.0408, 0.7212, 0.6245], ["Be", 0.0259, 0.1645, 0.2784], ["Be", 0.3898, 0.0632, 0.2951], ["O", 0.5407, 0.8984, 0.4953], ["Be", 0.6213, 0.3171, 0.2675], ["Be", 0.7304, 0.5661, 0.3131], ["O", 0.6084, 0.9333, 0.6941], ["O", 0.4799, 0.3401, 0.6382], ["Be", 0.2277, 0.1728, 0.3551], ["H", 0.114, 0.5132, 0.2741], ["H", 0.6277, 0.053, 0.2064], ["H", 0.8131, 0.3363, 0.23], ["H", 0.062, 0.0658, 0.2089], ["H", 0.8339, 0.0458, 0.852], ["H", 0.3437, 0.29, 0.8723], ["H", 0.7326, 0.7818, 0.9164], ["H", 0.5504, 0.3162, 0.8278]]}, "structure_after_r2scan": {"lattice_angstrom": [[11.0, 0.0, 0.0], [-5.5, 9.526, 0.0], [0.0, 0.0, 24.751]], "sites_fractional": [["Mo", 0.2747, 0.6873, 0.055], ["S", 0.9412, 0.3544, 0.9914], ["S", 0.9408, 0.354, 0.1179], ["Mo", 0.4405, 0.0198, 0.055], ["S", 0.1082, 0.687, 0.9915], ["S", 0.1078, 0.6874, 0.118], ["Mo", 0.2751, 0.1869, 0.0546], ["S", 0.9413, 0.8527, 0.9916], ["S", 0.9422, 0.8551, 0.1179], ["Mo", 0.4399, 0.5195, 0.0559], ["S", 0.109, 0.1882, 0.9911], ["S", 0.1077, 0.187, 0.1169], ["Mo", 0.6079, 0.8548, 0.0556], ["S", 0.2751, 0.5207, 0.992], ["S", 0.273, 0.5201, 0.1184], ["Mo", 0.6078, 0.3544, 0.0549], ["S", 0.2748, 0.0202, 0.9915], ["S", 0.2741, 0.0201, 0.1181], ["Mo", 0.7746, 0.6874, 0.0555], ["S", 0.4414, 0.3546, 0.9919], ["S", 0.4407, 0.3525, 0.1185], ["Mo", 0.9417, 0.0204, 0.0537], ["S", 0.6054, 0.6861, 0.9939], ["S", 0.6076, 0.6877, 0.119], ["Mo", 0.7751, 0.1871, 0.0545], ["S", 0.4415, 0.8538, 0.9919], ["S", 0.4407, 0.8536, 0.1184], ["Mo", 0.941, 0.5207, 0.0547], ["S", 0.6074, 0.1873, 0.9918], ["S", 0.608, 0.1873, 0.1175], ["Mo", 0.1082, 0.8538, 0.0547], ["S", 0.7742, 0.5213, 0.9919], ["S", 0.7748, 0.5208, 0.1183], ["Mo", 0.1076, 0.3543, 0.0546], ["S", 0.7737, 0.0198, 0.9912], ["S", 0.7778, 0.0212, 0.1172], ["O", 0.8989, 0.6627, 0.7558], ["O", 0.1725, 0.5107, 0.7076], ["Be", 0.7798, 0.8079, 0.4216], ["O", 0.2315, 0.6586, 0.4384], ["Be", 0.2009, 0.5685, 0.4893], ["O", 0.8608, 0.6019, 0.3049], ["Be", 0.6123, 0.04, 0.3655], ["Be", 0.5777, 0.0249, 0.7435], ["O", 0.6331, 0.8717, 0.5739], ["Be", 0.0122, 0.6624, 0.2809], ["Be", 0.0058, 0.1152, 0.6736], ["O", 0.9529, 0.2311, 0.5786], ["O", 0.4487, 0.652, 0.7197], ["O", 0.366, 0.0454, 0.6677], ["O", 0.3209, 0.6493, 0.5295], ["O", 0.8021, 0.7755, 0.5648], ["O", 0.2693, 0.0504, 0.3358], ["O", 0.0486, 0.6508, 0.6717], ["O", 0.104, 0.0579, 0.6761], ["Be", 0.6742, 0.8013, 0.291], ["O", 0.8306, 0.4004, 0.785], ["Be", 0.8917, 0.0684, 0.4494], ["Be", 0.1, 0.3441, 0.7406], ["O", 0.689, 0.5403, 0.6216], ["Be", 0.7119, 0.9209, 0.6742], ["Be", 0.5478, 0.9418, 0.2717], ["Be", 0.9299, 0.5539, 0.7846], ["Be", 0.3603, 0.7935, 0.5042], ["Be", 0.1719, 0.05, 0.7313], ["O", 0.7759, 0.2465, 0.6407], ["O", 0.3785, 0.1119, 0.5626], ["O", 0.8485, 0.3469, 0.3402], ["Be", 0.3599, 0.0315, 0.5073], ["Be", 0.607, 0.4371, 0.6752], ["Be", 0.4332, 0.2638, 0.5797], ["O", 0.9858, 0.897, 0.3265], ["Be", 0.0403, 0.779, 0.7932], ["O", 0.0625, 0.1731, 0.3399], ["O", 0.4528, 0.213, 0.2663], ["O", 0.7413, 0.7605, 0.8816], ["O", 0.8855, 0.0163, 0.8401], ["Be", 0.585, 0.7397, 0.6058], ["Be", 0.4639, 0.7585, 0.3459], ["O", 0.473, 0.3901, 0.5439], ["Be", 0.7856, 0.5086, 0.584], ["Be", 0.5167, 0.6125, 0.4271], ["O", 0.2821, 0.8713, 0.5211], ["Be", 0.5695, 0.8524, 0.4408], ["Be", 0.8609, 0.449, 0.2948], ["O", 0.0745, 0.4287, 0.5033], ["O", 0.7377, 0.3743, 0.5532], ["O", 0.5847, 0.3258, 0.4637], ["Be", 0.0731, 0.3699, 0.5586], ["O", 0.9557, 0.2226, 0.4318], ["O", 0.3506, 0.3234, 0.3442], ["O", 0.1442, 0.839, 0.3976], ["Be", 0.3782, 0.6749, 0.8487], ["O", 0.0076, 0.5275, 0.2605], ["O", 0.1938, 0.4225, 0.3876], ["O", 0.1452, 0.081, 0.409], ["O", 0.6389, 0.0071, 0.215], ["O", 0.533, 0.7955, 0.288], ["O", 0.2609, 0.3891, 0.7616], ["O", 0.0701, 0.6545, 0.8107], ["O", 0.372, 0.0736, 0.4476], ["Be", 0.1758, 0.6512, 0.6927], ["Be", 0.1427, 0.0023, 0.8274], ["Be", 0.141, 0.8459, 0.5374], ["Be", 0.8388, 0.1275, 0.5413], ["Be", 0.1892, 0.6483, 0.8357], ["O", 0.8511, 0.0447, 0.6594], ["O", 0.4345, 0.9997, 0.7673], ["Be", 0.0553, 0.9278, 0.6414], ["O", 0.0237, 0.8206, 0.4978], ["Be", 0.9941, 0.1338, 0.8041], ["Be", 0.7597, 0.8775, 0.5413], ["O", 0.677, 0.7654, 0.6596], ["O", 0.0478, 0.2711, 0.6809], ["Be", 0.7538, 0.6528, 0.7543], ["O", 0.1421, 0.889, 0.6008], ["O", 0.7432, 0.3442, 0.247], ["Be", 0.3487, 0.9242, 0.8218], ["Be", 0.132, 0.8985, 0.3317], ["O", 0.231, 0.5362, 0.8448], ["Be", 0.4058, 0.1273, 0.7904], ["O", 0.3378, 0.1819, 0.7441], ["Be", 0.8619, 0.7429, 0.3472], ["Be", 0.2207, 0.752, 0.3962], ["O", 0.9094, 0.2036, 0.2604], ["Be", 0.3063, 0.0092, 0.6102], ["O", 0.4764, 0.6188, 0.8383], ["Be", 0.7745, 0.0468, 0.2539], ["Be", 0.7713, 0.3024, 0.3953], ["Be", 0.7248, 0.3616, 0.4899], ["Be", 0.8516, 0.2739, 0.7763], ["O", 0.7068, 0.1732, 0.7479], ["O", 0.9298, 0.7839, 0.6577], ["Be", 0.814, 0.2205, 0.3035], ["O", 0.6259, 0.5479, 0.7212], ["O", 0.0706, 0.0865, 0.2464], ["Be", 0.0698, 0.2767, 0.3869], ["Be", 0.9608, 0.3499, 0.4608], ["O", 0.6234, 0.1682, 0.3952], ["Be", 0.4263, 0.2065, 0.6867], ["O", 0.8649, 0.7307, 0.4103], ["O", 0.1394, 0.8014, 0.2866], ["Be", 0.5809, 0.6517, 0.7029], ["Be", 0.4928, 0.3892, 0.4819], ["Be", 0.2437, 0.0165, 0.4086], ["Be", 0.5203, 0.4793, 0.596], ["Be", 0.7315, 0.2484, 0.5806], ["Be", 0.6689, 0.3072, 0.7677], ["Be", 0.7802, 0.7169, 0.6274], ["Be", 0.7, 0.2404, 0.6902], ["O", 0.2916, 0.0257, 0.8353], ["O", 0.191, 0.4551, 0.5999], ["O", 0.4108, 0.9496, 0.2812], ["O", 0.5853, 0.4565, 0.274], ["O", 0.3378, 0.3314, 0.8414], ["O", 0.8616, 0.9628, 0.405], ["Be", 0.8598, 0.8536, 0.836], ["O", 0.3116, 0.787, 0.7008], ["Be", 0.2701, 0.5849, 0.3872], ["Be", 0.8862, 0.1955, 0.6375], ["O", 0.442, 0.458, 0.4411], ["O", 0.7123, 0.7073, 0.3248], ["Be", 0.0038, 0.0215, 0.3746], ["O", 0.8418, 0.013, 0.5074], ["Be", 0.3097, 0.9259, 0.714], ["O", 0.9316, 0.6354, 0.5717], ["Be", 0.3266, 0.4698, 0.8287], ["O", 0.4695, 0.5894, 0.602], ["Be", 0.4449, 0.3351, 0.2986], ["O", 0.6878, 0.0703, 0.3097], ["Be", 0.4476, 0.7874, 0.708], ["O", 0.8379, 0.374, 0.45], ["O", 0.9802, 0.2576, 0.783], ["O", 0.8024, 0.9202, 0.2598], ["Be", 0.905, 0.74, 0.538], ["Be", 0.0009, 0.7419, 0.7059], ["Be", 0.2823, 0.8118, 0.2981], ["Be", 0.312, 0.5253, 0.7305], ["O", 0.552, 0.2552, 0.8124], ["O", 0.3385, 0.7905, 0.8442], ["O", 0.43, 0.6178, 0.378], ["O", 0.6154, 0.3103, 0.7059], ["Be", 0.3496, 0.4346, 0.3857], ["Be", 0.6027, 0.9655, 0.5366], ["Be", 0.5224, 0.1865, 0.4326], ["O", 0.6967, 0.1236, 0.5443], ["O", 0.2819, 0.7161, 0.3439], ["O", 0.0075, 0.8642, 0.8349], ["O", 0.6353, 0.7533, 0.4493], ["Be", 0.3328, 0.566, 0.5753], ["Be", 0.6331, 0.699, 0.8349], ["O", 0.1426, 0.8854, 0.739], ["O", 0.7402, 0.7599, 0.7884], ["Be", 0.9475, 0.9485, 0.2743], ["Be", 0.2739, 0.2582, 0.7821], ["Be", 0.1397, 0.4145, 0.6556], ["Be", 0.0103, 0.7943, 0.4363], ["O", 0.1205, 0.1116, 0.7896], ["O", 0.5412, 0.8899, 0.3853], ["Be", 0.0171, 0.7148, 0.6218], ["Be", 0.0268, 0.182, 0.281], ["Be", 0.3806, 0.0695, 0.2924], ["O", 0.5125, 0.8992, 0.4879], ["Be", 0.5974, 0.3317, 0.2527], ["Be", 0.7069, 0.5817, 0.2984], ["O", 0.5906, 0.9226, 0.7064], ["O", 0.4545, 0.3243, 0.6409], ["Be", 0.227, 0.1706, 0.3557], ["H", 0.0815, 0.5071, 0.267], ["H", 0.6307, 0.0884, 0.2069], ["H", 0.793, 0.3559, 0.2138], ["H", 0.0565, 0.0922, 0.2083], ["H", 0.8119, 0.0232, 0.858], ["H", 0.3297, 0.2869, 0.8755], ["H", 0.7307, 0.7636, 0.9198], ["H", 0.5359, 0.3244, 0.8297]]}, "definitions": "The barrier for holes is the channel's valence edge less the insulator's, and that for electrons is the insulator's conduction edge less the channel's. By our own rule, the glass's valence edge passes over one filled level for every 20 anions, which in oxides usually puts it 0.2 to 0.7 eV under the highest, and with nitrogen can put it further. Its conduction edge passes over up to as many empty levels that are spread over fewer than ten atoms.", "run_times": ["r²SCAN and HSE06 on the channel in our DFT code, 2 runs (3 to 12 atoms): 8 to 30 s each on 16 vCPUs (AMD EPYC, Intel Xeon).", "melt, quench and vibrations of the glass with PET-MAD, 6 runs (152 atoms): 3,662 to 5,825 s each on 4 vCPUs (AMD EPYC).", "r²SCAN relaxation of the glass in our DFT code, 6 runs (152 atoms): 61 to 230 s each on 16 vCPUs (AMD EPYC, Intel Xeon).", "levels of the glass in our DFT code, once with HSE06 and twice with dielectric-dependent PBE0, 6 runs (152 atoms): 126 to 235 s each on 16 vCPUs (AMD EPYC, Intel Xeon).", "melt and quench of the film with PET-MAD, 16 runs (180 atoms): 1,250 to 4,261 s each on 4 vCPUs (AMD EPYC, Intel Xeon).", "relaxation of the sheet on the film with PET-MAD and D3, 16 runs (216 atoms): 590 to 1,308 s each on 4 vCPUs (AMD EPYC, Intel Xeon).", "r²SCAN+rVV10 relaxation of the stack in our DFT code, 16 runs (216 atoms): 37 to 129 s each on 16 vCPUs (AMD EPYC, Intel Xeon)."]}